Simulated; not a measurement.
{"formula": "ReB2", "space_group": "P6_3/mmc", "property": "the elastic constants, and the bulk, shear and Young's moduli, in HSE06+D3", "method": {"name": "small strains in HSE06, starting from the crystal as relaxed in HSE06+D3", "program": "dft", "run_in": "HSE06+D3", "as_run": ["The DFT code strained the relaxed crystal in HSE06+D3. Its stresses are corrected for a coarse k-mesh by runs of r²SCAN+rVV10. r²SCAN has next to no gap there, so that correction is rough."], "in_general": "The crystal is relaxed in HSE06, with D3 dispersion if its ground state is in HSE06+D3 or has layers, chains or molecules, and strained slightly along each independent direction, in its magnetic order. Each cell's atoms are relaxed on a coarse k-mesh, and r²SCAN's change of stress on a fine one corrects for that, except in magnetic, correlated or nearly gapless insulators. The moduli are Hill's means at 0 K. The DFT code relaxes the crystal and each strained cell's atoms, and gives the stresses. Our own scripts combine them and fit the constants."}, "caution": "Some of these results are doubtful; see the notes after them.", "structure": {"cell": {"a": 2.862, "c": 7.404}, "sites": [["Re", "2c", "1/3", "2/3", 0.25], ["B", "4f", "1/3", "2/3", 0.5482]], "relaxed_in": "HSE06+D3", "starting_structure": "a measured one from the Crystallography Open Database"}, "values": {"bulk_modulus_in_HSE06+D3_in_GPa": 388, "shear_modulus_in_HSE06+D3_in_GPa": 320, "Young's_modulus_in_HSE06+D3_in_GPa": 753}, "notes_on_the_results": {"notes": ["The DFT code strained the relaxed crystal in HSE06+D3. Its stresses are corrected for a coarse k-mesh by runs of r²SCAN+rVV10. r²SCAN has next to no gap there, so that correction is rough.", "Elastic constants in GPa (atoms relaxed under strains of about 2%, x along a and y in the plane of a and b): C₁₁ = 738, C₁₂ = 186, C₁₃ = 132, C₃₃ = 1173, C₄₄ = 311.", "A polycrystal, by Hill's mean: bulk modulus 388 GPa, shear modulus 320 GPa, Young's modulus 753 GPa, Poisson's ratio 0.18.", "With 400 k-points on the coarse mesh in place of 324, the bulk and shear moduli are 388 and 320 GPa, and single strains' stiffnesses move by up to 1%.", "Held at the hybrid's lattice and not its own, and with its atoms relaxed, r²SCAN+rVV10 gives a bulk modulus of 407 GPa and a shear modulus of 317 GPa."], "on_the_method": {"caveats": ["With 400 k-points on the coarse mesh in place of 324, the bulk and shear moduli are 388 and 320 GPa, and single strains' stiffnesses move by up to 1%."]}}, "run_times": {"this_calculation": ["r²SCAN+rVV10 relaxation in a fixed cell for the elastic constants, 5 runs (6 atoms, 5,184 k-points): from 8 s (3 steps) to 63 s (4 steps) on 16 vCPUs, summing to 2.6 min.", "HSE06+D3 relaxation in a fixed cell for the elastic constants, 4 runs (6 atoms, 324 k-points): from 30 s (3 steps) to 2.7 min (4 steps) on 16 vCPUs, summing to 5.6 min.", "r²SCAN+rVV10 single point for the elastic constants, 10 runs (6 atoms): from 1 s (324 k-points) to 4 s (5,184 k-points) on 4 vCPUs (AMD EPYC), summing to 24 s.", "r²SCAN+rVV10 single point for the elastic constants, 2 runs (6 atoms, 5,184 k-points): 6 to 14 s each on 16 vCPUs.", "HSE06+D3 single point for the elastic constants, 4 runs (6 atoms, 400 k-points): 12 to 24 s each on 16 vCPUs, summing to 78 s.", "Together these used 2.6 vCPU-hours."]}}